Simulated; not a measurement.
{"formula": "PdSe2", "space_group": "Pbca", "property": "vacancy", "of": {"defect": "Pd vacancy", "charge": 0}, "method": {"name": "r²SCAN+rVV10 supercell, relaxed in a fixed cell", "program": "dft", "known_error": "In 25 pure metals the vacancy's energy was 0.3 eV from the measured one on average and up to 1.1 eV off; no alloy or metallic compound was checked, and of magnetic compounds only two oxides, whose O vacancies were 0.3 and 0.9 eV too high."}, "notes": ["The remaining notes are on the crystal's structure and ground state.", "A real form can lie above another if it is made at high pressure or temperature. DFT can also misrank two forms, as r²SCAN puts rutile above anatase, and hcp Co above bcc."], "caution": "The crystal's structure or ground state is in some doubt; see the notes after the results.", "structure": {"cell": {"a": 5.772, "b": 5.898, "c": 7.707}, "sites": [["Pd", "4a", 0, 0, 0], ["Se", "8c", 0.1116, 0.1186, 0.4063]], "relaxed_in": "r²SCAN+rVV10", "starting_structure": "a measured one from the Crystallography Open Database"}, "values": {"formation_energy_with_its_atom_put_in_its_element_eV": null, "element_as": null, "change_of_net_moment_muB": null}, "ground_state": {"method": "r²SCAN+rVV10", "program": "dft", "energy_above_hull_meV_per_atom": 9, "magnetic_order": "none"}, "notes_on_the_results": {"notes": ["Its energy isn't settled. The electrons or holes that it frees crowd the bands of so small a supercell, which can make its energy far too high. In a supercell of 48 atoms that repeats every 11.3 Å, the calculation gave 1.67 eV for the vacancy, against fcc Pd (space group Fm-3m, ferromagnetic in r²SCAN+rVV10, unlike the real metal; the moments lower it by about 10 meV per atom). A lone vacancy's energy in this crystal may be very different, so nothing here counts as a value. A learned potential (PET-OMat) gave DFT its first guess.", "The remaining notes are on the crystal's structure and ground state.", "The crystal lies 9 meV per atom above another structure of this formula, one built by analogy with a form of PtSe₂, in space group P-3m1.", "The ground state's bands, in r²SCAN+rVV10, touch or overlap only slightly, and that functional can close a real gap."]}, "run_times": {"this_property": ["The learned potential PET-OMat, relaxations of a supercell with a vacancy (47 atoms, 1 defect position): 38 s on 16 vCPUs (AMD EPYC).", "r²SCAN+rVV10 relaxation in a fixed cell, 2 runs (16 k-points): 4.4 min (48 atoms, 4 steps) and 8.9 min (47 atoms, 5 steps) on 16 vCPUs.", "r²SCAN+rVV10 single point, 5 runs: from 13 s (12 atoms, 500 k-points) to 4.1 min (47 atoms, 5×5×5 k-mesh) on 16 vCPUs (AMD EPYC), summing to 8.9 min.", "r²SCAN+rVV10 single point (12 atoms, 64 k-points): 16 s on 4 vCPUs (AMD EPYC).", "Together these used 6.1 vCPU-hours.", "Its runs, timed or not, include those on the perfect crystal, but not any shared ones behind its element's energy."]}}